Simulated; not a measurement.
{"formula": "Sr2MgAg3", "space_group": "Fmmm", "property": "Bader charges", "method": {"name": "r²SCAN, with Bader's analysis of the density", "program": "our DFT code", "known_error": "In our tests on over 100 crystals, our DFT code's and VASP's mean charges of an element differed by 0.01 e in the median, and by about 0.3 e at most, in perchlorates, where our DFT code's match a calculation with all the electrons."}, "notes": ["Sites are numbered by element in the order of the structure's list, and are given only where an element's atoms differ by 0.05 e or more.", "A Bader charge is not an oxidation state: in a salt it's usually smaller, and in an alloy it also counts how the atoms share the space.", "Our own script averages the atoms' charges, and gives any maximum of the density on a bond between two like atoms of a non-metal or metalloid to those atoms.", "Electrons between the atoms, as in an electride, count as an atom's unless the density has a maximum there."], "values": {"mean_charges_e": {"Sr": 1.35, "Mg": 0.9, "Ag": -1.2}, "charges_of_unlike_sites_e": {"Ag1": -1.26, "Ag2": -1.17}, "mean_basin_volumes_Å3": {"Sr": 21.7, "Mg": 15.6, "Ag": 36.3}}, "structure": {"cell": {"a": 8.451, "b": 9.63, "c": 16.517}, "sites": [["Sr", "8f", 0.25, 0.25, 0.25], ["Sr", "8g", 0.243, 0, 0], ["Mg", "8i", 0, 0, 0.3334], ["Ag", "8i", 0, 0, 0.1675], ["Ag", "16m", 0, 0.247, 0.4157]], "relaxed_in": "r²SCAN", "starting_structure": "a calculated one from the Alexandria database"}, "ground_state": {"method": "r²SCAN", "program": "our DFT code", "energy_above_hull_meV_per_atom": 62, "magnetic_order": "none"}, "run_times": {"this_property": ["Our DFT code, r²SCAN single point with Bader charges (12 atoms, 252 k-points): 58 s on 4 vCPUs (Intel Xeon)."]}}